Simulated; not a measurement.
{"formula": "Ti3GeO8", "space_group": "C222", "property": "point defect", "of": {"defect": "interstitial Ti"}, "method": {"name": "DD-RSH-CAM supercell at one k-point, with the atoms held where r²SCAN left them after a search in PBEsol, and corrected for its size", "program": "VASP 6.6.1, with our DFT code for the band gap and the permittivities, and pydefect 0.10.1 for the correction", "known_error": "This sort of defect wasn't checked systematically, but donors' levels deeper than 0.1 eV were 0.4 eV from measured ones on average, and anion vacancies' 0.2 eV."}, "notes": ["Charges from +4 to +2 were calculated, in a supercell of 72 atoms whose images lie 9.6 Å apart. There, at one mean-value k-point, away from Γ, VASP relaxed eight defect structures with PBEsol, and then, with r²SCAN, the best at each charge that the defect held. A relaxation stops, often at its first step in the second functional, once it is predicted to gain under 4 meV more in the first or 8 meV in the second, and that gain is counted. One that runs out of steps may have up to 50 meV left. The size correction (after Kumagai and Oba) uses a static permittivity of 21 to 34 by axis.", "VASP then ran DD-RSH-CAM on four of the defect's structures and on the perfect cell, with the atoms held. Those are the states that were stable in r²SCAN or might become so, with any other spin that lay lowest in PBEsol but that neither of the two could hold, and the hybrid hasn't tested any other charge. The valence-band top is the perfect cell's highest level, moved by r²SCAN's step from its k-point to the true top, and the gap of 5.1 eV is DD-RSH-CAM's by our DFT code. DD-RSH-CAM's share of exact exchange falls from 100% at short range to 18% at long range, which is the inverse of the crystal's electronic permittivity, and is half way between at 0.3 Å. Where a band edge is made of d levels whose shell isn't full, DD-RSH-CAM's gap can be far too wide: by 1 to 3 eV in the monoxides from MnO to NiO (Liu et al., 2020, J. Phys.: Condens. Matter 32, 015502). In our tests it is 0.7 eV too wide in TiO₂, whose shell is empty, and in LiCoO₂, whose cobalt has no moment, it is 6.5 eV where HSE06 gives 4.2.", "Where Ti has a partly filled d or f shell, its levels are less sure, since its structures and spins come from semilocal functionals, and a hybrid too can misplace such a shell.", "Each charge's spin was chosen at a k-point that splits degenerate levels, and in PBEsol unless another came close there, so a higher one may be the true one. Only its likeliest places were calculated, so a lower one may have been missed. Only the nearest neighbours are listed, so longer bonds may be left out.", "The remaining notes are on the crystal's structure and ground state.", "The gap in r²SCAN is typically 20 to 30% too narrow, by our tests."], "caution": "Some of these results are doubtful; see the notes after them.", "structure": {"cell": {"a": 5.296, "b": 9.565, "c": 5.297}, "sites": [["Ti", "2a", 0, 0, 0], ["Ti", "4k", 0.25, 0.25, 0.7498], ["Ge", "2c", 0.5, 0, 0.5], ["O", "4g", 0, 0.2047, 0], ["O", "4h", 0, 0.301, 0.5], ["O", "8l", 0.2472, 0.4593, 0.7456]], "relaxed_in": "r²SCAN", "starting_structure": "a calculated one from the Alexandria database"}, "values": {"host_band_gap_eV": 5.08, "stable_charges": null, "transition_levels": [{"charges": "+4/+3", "above_valence_band_eV": 3.92, "below_conduction_band_eV": 1.16}, {"charges": "+3/+2", "above_valence_band_eV": 4.49, "below_conduction_band_eV": 0.59}, {"charges": "+2/+1", "above_valence_band_eV": null, "below_conduction_band_eV": null}, {"charges": "+1/0", "above_valence_band_eV": null, "below_conduction_band_eV": null}]}, "ground_state": {"method": "r²SCAN", "program": "our DFT code", "energy_above_hull_meV_per_atom": 30, "magnetic_order": "none"}, "notes_on_the_results": {"notes": ["As the Fermi level rises through the gap, the defect's charge seems to go from +4 to +3, then +2, then +1, then 0. (+4/+3) lies 3.92 eV above the valence-band top and 1.16 eV below the conduction-band bottom. (+3/+2) lies 4.49 eV above the valence-band top and 0.59 eV below the conduction-band bottom. (+2/+1) isn't settled: at a charge of +1, its electron might trap itself in so polar a crystal, and no distortion that would trap it was calculated. (+1/0) isn't settled: at a charge of +1, its electron might trap itself in so polar a crystal, and no distortion that would trap it was calculated. It isn't known whether the defect can turn negative.", "Counting from the valence-band top, the study from r²SCAN's energies, in HSE06's gap of 4.0 eV, has (+4/+3) at 3.15 eV; (+3/+2) unsettled at 3.57 eV; (+2/+1) not settled; (+1/0) not settled. That puts (+4/+3) 0.82 eV below HSE06's conduction-band bottom. That study's energy at a charge of +3 isn't plain r²SCAN's, whose self-interaction tends to spread a carrier. The trapped electron's energy is taken from its orbital, as calculated in the same structure without that carrier. Not all of that study's levels are settled.", "At a charge of +4, it has 5 O at 1.81 to 1.90 Å, and one O atom has moved 0.7 Å towards it. At a charge of +3, with one unpaired electron and 61% of the atoms' spin on one Ti, it has 5 O at 1.89 to 1.96 Å. At a charge of +2, it has 5 O at 1.91 to 1.98 Å.", "At a charge of +2, DD-RSH-CAM leaves a force of 1.0 eV/Å, net of any in the perfect cell, on an atom, so that state might gain up to some tenths of an eV by relaxing. With self-interaction taken out, the study in r²SCAN traps an electron 0.82 eV from the conduction-band bottom, at a charge of +3. Methods can differ by half an eV or more on such a carrier, even on one structure."]}, "run_times": {"this_property": ["Our DFT code, r²SCAN DFPT permittivity and Born charges with their ground state (12 atoms, 5×5×5 k-mesh, further k-points of its own for the field's response): 22 s on 4 vCPUs (Intel Xeon 6975P-C).", "Our DFT code, RPA@r²SCAN dielectric matrix at one q-point with its ground state (12 atoms, 6 k-points, 1,204 empty bands, 150 eV screening cutoff): 60 s on 16 vCPUs (AMD EPYC).", "Our DFT code, DD-RSH-CAM single point (12 atoms, 90 k-points): 37 s on 16 vCPUs (AMD EPYC).", "Our DFT code, DD-RSH-CAM's screened stand-in single point with band energies (12 atoms, 90 k-points, bands at 4 k-points): 1.7 min on 16 vCPUs (AMD EPYC).", "Our DFT code, r²SCAN single point (12 atoms, 72 k-points): 13 s on 4 vCPUs (Intel Xeon Platinum 8259CL).", "Our DFT code, HSE06 single point with band energies (12 atoms, 90 k-points, bands at 4 k-points): 68 s on 16 vCPUs (AMD EPYC).", "Our DFT code, r²SCAN single point with band energies (12 atoms, 162 k-points, bands at 4 k-points): 10 s on 4 vCPUs (AMD EPYC 9R45).", "Our DFT code, r²SCAN DFPT Γ-point phonons, permittivity and Born charges with their ground state (12 atoms, 5×5×5 k-mesh, further k-points of its own for the field's response): 3.0 min on 4 vCPUs (Intel Xeon Platinum 8488C).", "pydefect, finite-size charge corrections, 23 runs: 2 to 4 s each on 4 vCPUs, summing to 59 s.", "Its runs, timed or not, include those on the perfect crystal, and the semilocal search for the defect's structures."]}}